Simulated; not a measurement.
{"formula": "Na4Al3Ge3O12Br", "space_group": "P-43n", "property": "electric field gradients and quadrupole couplings", "method": {"name": "r²SCAN", "program": "dft", "known_error": "In our tests on 74 crystals, 83 quadrupole couplings of various elements lay typically 10% from the measured ones, and within 25% four times in five, though small ones can be far off."}, "notes": ["The gradients are for atoms at rest. Vzz is the tensor's principal value of largest size. A coupling is the size of eQVzz/h, for the isotope's tabulated quadrupole moment Q (Stone, IAEA, INDC(NDS)-0833, 2021).", "The remaining notes are on the crystal's structure and ground state.", "The gap in r²SCAN is typically 20 to 30% too narrow, by our tests."], "values": {"sites": {"Na": {"Vzz_1e21_V_per_m2": 0.182, "asymmetry": 0.0, "isotope": "23Na", "quadrupole_coupling_size_MHz": 0.458, "highest_NQR_line_MHz": 0.229}, "Al": {"Vzz_1e21_V_per_m2": -0.043, "asymmetry": 0.0, "Vzz_axis": "along ⟨100⟩", "isotope": "27Al", "quadrupole_coupling_size_MHz": 0.151, "highest_NQR_line_MHz": 0.045}, "Ge": {"Vzz_1e21_V_per_m2": 0.43, "asymmetry": 0.0, "isotope": "73Ge", "quadrupole_coupling_size_MHz": 2.03, "highest_NQR_line_MHz": 0.338}, "O": {"Vzz_1e21_V_per_m2": 9.11, "asymmetry": 0.26, "isotope": "17O", "quadrupole_coupling_size_MHz": 5.64, "highest_NQR_line_MHz": 1.67}, "Br": {"Vzz_1e21_V_per_m2": 0.0}}}, "structure": {"cell": {"a": 9.091}, "sites": [["Na", "8e", 0.1807, 0.1807, 0.1807], ["Al", "6c", 0.25, 0.5, 0], ["Ge", "6d", 0.25, 0, 0.5], ["O", "24i", 0.0704, 0.3559, 0.6447], ["Br", "2a", 0, 0, 0]], "relaxed_in": "r²SCAN", "starting_structure": "a measured one from the Crystallography Open Database"}, "ground_state": {"method": "r²SCAN", "program": "dft", "energy_above_hull_meV_per_atom": 0, "magnetic_order": "none"}, "notes_on_the_results": {"notes": ["Among the atoms of Al, Vzz lies along 3 different directions.", "By Löwdin's projections, Al's p orbital along the axis of Vzz holds 0.39 electrons, and the two across it 0.40 each on average. These counts move charge from anions to cations, so they compare only between sites with like neighbours, and to about 0.03 electron. In our tests an imbalance of under 0.2 electron followed the gradient poorly."]}, "run_times": {"this_property": ["r²SCAN single point with electric field gradients (46 atoms, 54 k-points): 16 s on 16 vCPUs (AMD EPYC).", "r²SCAN single point (46 atoms, 54 k-points): 22 s on 16 vCPUs (AMD EPYC).", "Together these used 10 vCPU-minutes."]}}